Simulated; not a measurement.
{"formula": "MnSn5Se6", "space_group": "C2/m", "property": "effective masses", "method": {"name": "r²SCAN+rVV10 without spin–orbit coupling or phonons, as the bare bands' conductivity masses, averaged over each edge's carriers at 300 K", "program": "The DFT code and BoltzTraP2 26.3.1", "known_error": "We have no test on magnets, whose masses depend strongly on the functional."}, "notes": ["A carrier's mass is the harmonic mean over directions.", "The distance to the next band is the least at one k-point, among the states within 0.1 eV of the edge.", "Spin–orbit coupling on its heavy atoms can change the masses markedly.", "The moments are held in their order, which a real crystal may have lost at 300 K. Another order, even of nearly the same energy, can halve or double a heavy mass.", "The remaining notes are on the crystal's structure and ground state.", "r²SCAN+rVV10 can choose the wrong magnetic order, or give one to a crystal that really has none."], "caution": "Some of these results are doubtful; see the notes after them.", "structure": {"cell": {"a": 7.26, "b": 12.461, "c": 7.258, "beta": 109.3}, "sites": [["Mn", "2a", 0, 0, 0], ["Sn", "2d", 0, 0.5, 0.5], ["Sn", "4g", 0, 0.3294, 0], ["Sn", "4h", 0, 0.1628, 0.5], ["Se", "4i", 0.2331, 0, 0.7523], ["Se", "8j", 0.2316, 0.1549, 0.2314]], "relaxed_in": "r²SCAN+rVV10", "starting_structure": "a calculated one from the Alexandria database"}, "values": {"electron_mass_mₑ": 0.21, "electron_masses_by_direction_mₑ": {"at 20° from the normal to the bc plane": 0.17, "at 20° from c": 0.2, "along b": 0.32}, "electron_density_of_states_mass_mₑ": 0.35, "effective_density_of_conduction_states_at_300_K_per_cm3": 5.2e+18, "distance_to_the_next_conduction_band_of_its_spin_eV": 0.57, "hole_mass_mₑ": 0.25, "hole_masses_by_direction_mₑ": {"at 4° from c": 0.18, "at 4° from the normal to the bc plane": 0.31, "along b": 0.33}, "hole_density_of_states_mass_mₑ": 0.36, "effective_density_of_valence_states_at_300_K_per_cm3": 5.5e+18, "distance_to_the_next_valence_band_of_its_spin_eV": 0.06}, "ground_state": {"method": "r²SCAN+rVV10", "program": "dft", "energy_above_hull_meV_per_atom": 61, "magnetic_order": "antiferromagnetic"}, "notes_on_the_results": {"notes": ["The real crystal may be a metal, without these band edges.", "The magnetic cell is twice as large as the crystal's primitive cell. That folds the bands, so the next band can be the same one, brought from another wavevector.", "The remaining notes are on the crystal's structure and ground state.", "Calculated moments can open a gap as narrow as this crystal's in one that is really a metal, as r²SCAN's do in TaSe₂, though a real gap may also be wider."]}, "run_times": {"this_property": ["r²SCAN+rVV10 single point with band energies, 7 runs (24 atoms, 144 k-points, spin-polarised): from 45 s (bands at 1 k-point) to 3.3 min (bands at 320 k-points) on 16 vCPUs (AMD EPYC), summing to 17 min.", "BoltzTraP2, band interpolation and Boltzmann transport (24 atoms, 10 bands, 750 irreducible k-points): 22 s on 4 vCPUs (Intel Xeon).", "Together these used 4.6 vCPU-hours."]}}